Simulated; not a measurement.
{"formula": "Ta6CN2", "space_group": "P-31m", "property": "orbital make-up of the electronic states", "method": {"name": "r²SCAN, with Löwdin's projections of the states", "program": "our DFT code", "known_error": "In our tests on 61 crystals, our DFT code and VASP agreed within 0.05 eV on a centre and 1 point on a share nine times in ten, but another choice of orbitals often changes a share by 10 to 60% of itself, and typically moves a centre by 0.1 eV, or by 0.3 for an early metal's d and 0.7 for a metal's p."}, "notes": ["Our DFT code projects the states on free atoms' orbitals, made orthogonal by Löwdin's method, and our own script averages over energy, so counts and shares are approximate.", "A shell's centre is the mean energy of the middle 80% of its filled states, over all its element's atoms, and its marks are the means around their 10% and 90% points. Its count includes its share of the bonds, so a formally empty shell has one too.", "What a shell has below the lowest energy that is counted, as in the 2s bands of N, O and F, is left out, so its count can be short.", "Energies are from the Fermi level, and states are counted down to −12 eV. A shell may have gaps between its marks, so its centre is a mean and needn't be a level. Weight in a distant band can pull a mark far out, and the centre too.", "Densities of states are of both spins, and are converged to about 5%, except beside narrow peaks and in dips. Those at the Fermi level are averaged over about 0.1 eV, so beside a steep edge they take in its tail.", "The rest of the states lies in shells that aren't named, such as most elements' outer s, or in no orbital, as between the atoms. Most metals' empty p shells aren't projected on, so their neighbours' counts and shares take in part of that weight.", "These states are calculated without spin–orbit coupling, which would split Ta 5d."], "structure": {"cell": {"a": 5.318, "c": 4.937}, "sites": [["Ta", "6k", 0.3347, 0, 0.2477], ["C", "1a", 0, 0, 0], ["N", "2d", "1/3", "2/3", 0.5]], "relaxed_in": "r²SCAN", "starting_structure": "a calculated one, made by putting other elements into a structure from the Materials Project or the Crystallography Open Database and relaxing it with the learned potential PET-OMat"}, "values": {"filled_shells": {"Ta 5d": {"electrons_per_atom": 3.7, "centre_eV": -3.07, "lower_mark_eV": -7.0, "upper_mark_eV": -0.9}, "C 2p": {"electrons_per_atom": 3.3, "centre_eV": -4.92, "lower_mark_eV": -6.9, "upper_mark_eV": -2.7}, "N 2p": {"electrons_per_atom": 4.1, "centre_eV": -6.72, "lower_mark_eV": -8.0, "upper_mark_eV": -3.8}}, "states_at_the_fermi_level_per_eV_per_atom": 0.3, "mean_states_per_eV_per_atom_in_ranges_from_the_fermi_level": {"−1.5 to 0 eV": 0.4, "−0.3 to 0 eV": 0.29, "0 to 0.3 eV": 0.32, "0 to 1.5 eV": 0.46}, "shares_at_the_fermi_level_percent": {"Ta 5d": 88, "N 2p": 3, "C 2p": 2, "the rest": 7}, "states_at_the_fermi_level_per_eV_per_atom_of_its_element": {"Ta 5d": 0.4, "C 2p": 0.059, "N 2p": 0.037}}, "ground_state": {"method": "r²SCAN", "program": "our DFT code", "energy_above_hull_meV_per_atom": 21, "magnetic_order": "none"}, "notes_on_the_results": {"notes": ["Within 1.5 eV of the Fermi level the density of states, per eV and atom and averaged over about 0.1 eV, is highest (0.74) at −1.35 eV. Within 1.5 eV of the Fermi level it is lowest (0.26) at −0.45 eV.", "The remaining notes are on the crystal's structure and ground state.", "The crystal lies 21 meV per atom above another structure of this formula, one from our own calculations in space group P312."]}, "run_times": {"this_property": ["Our DFT code, r²SCAN single point with density of states (9 atoms, 448 k-points, 2,548-point k-mesh for the density of states): 14 s on 16 vCPUs (AMD EPYC)."]}}